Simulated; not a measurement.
{"formula": "CsNaAg2Cl4", "space_group": "I222", "property": "refractive index and optical absorption", "method": {"name": "r²SCAN+rVV10 by independent particles, moved to HSE06's gap, without excitons, local fields, phonons or spin–orbit coupling", "program": "dft", "known_error": "In our tests on 54 crystals with direct gaps over 1.2 eV, it missed the refractive index measured below the gap by 3% on average, while Abbe numbers were about a quarter too high, and absorption near the edge was often only half the measured."}, "notes": ["The onsets share the error of HSE06's gap. In our tests on 80 compounds of Cu or Ag, HSE06 missed the measured gap by 0.35 eV on average, and was usually too narrow.", "Coordinates of k are in the reciprocal axes of the conventional cell.", "The remaining notes are on the crystal's structure and ground state.", "r²SCAN+rVV10 puts Cu's and Ag's filled d levels too high, so such a compound's gap is typically 1 to 2 eV too narrow, and can close."], "values": {"refractive_index_at_long_wavelengths": 1.76, "electronic_permittivity": 3.09, "refractive_index_at_589_nm": 1.79, "refractive_index_at_589_nm_by_polarisation": {"along a": 1.82, "along b": 1.8, "along c": 1.76}, "birefringence_at_long_wavelengths": 0.057, "birefringence_at_589_nm": 0.058, "abbe_number": 28, "onset_of_direct_absorption_at_1_per_μm_eV": 4.23, "onset_above_band_gap_eV": 0.98, "onset_of_direct_absorption_at_10_per_μm_eV": 4.83, "direct_absorption_at_589_nm_per_μm": 0, "efficiency_of_an_ideal_solar_cell_0.5_μm_thick_by_direct_absorption_percent": 0.0}, "structure": {"cell": {"a": 7.087, "b": 7.644, "c": 8.439}, "sites": [["Cs", "2a", 0, 0, 0], ["Na", "2c", 0, 0, 0.5], ["Ag", "4j", 0, 0.5, 0.175], ["Cl", "8k", 0.2301, 0.1905, 0.3197]], "relaxed_in": "r²SCAN+rVV10", "starting_structure": "a calculated one from the Alexandria database"}, "ground_state": {"method": "r²SCAN+rVV10", "program": "dft", "energy_above_hull_meV_per_atom": 65, "magnetic_order": "none"}, "notes_on_the_results": {"notes": ["Every transition is moved up by 0.96 eV, which makes the least direct gap 4.17 eV, as in HSE06. The band gap in HSE06 is 3.25 eV, and without phonons nothing is absorbed between the two.", "The transition across r²SCAN+rVV10's least direct gap, at a point near k = (0, 0, 0.36), is weak: its Kane energy 2|p|²/m is 0.24 eV, as a mean over polarisations (0.00 along a, 0.00 along b and 0.73 along c). The first transition at that point whose mean Kane energy is 1 eV or more lies 1.48 eV higher.", "Some polarisation reaches 1 per μm at 4.18 eV, and at 4.43 eV all of them do, a spread of 0.25 eV. By axis, it is first reached at 4.43 eV along a, 4.35 eV along b and 4.18 eV along c.", "Up to 11 eV, the mean ε₂, smoothed by 0.1 eV, has 6 peaks, of which the lowest in energy and the most prominent are 1.9 at 5.0 eV, 2.5 at 6.1 eV, 2.8 at 7.8 eV and 3.1 at 8.8 eV."]}, "run_times": {"this_property": ["HSE06 single point with band energies (8 atoms, 45 k-points, bands at 2 k-points): 10 s on 16 vCPUs (AMD EPYC).", "r²SCAN+rVV10 single point with independent-particle optics (8 atoms, 72 k-points, 36-point k-mesh for the optics, 83 bands, k·p interpolation between the k-points): 38 s on 4 vCPUs (Intel Xeon).", "r²SCAN+rVV10 single point with independent-particle optics (8 atoms, 72 k-points, 1 k-point for the optics, 18 empty bands): 29 s on 4 vCPUs (Intel Xeon).", "Together these used 7.1 vCPU-minutes."]}}